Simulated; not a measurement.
{"material": "amorphous Zr₀.₈La₀.₂O₁.₆₃N₀.₁₈ on GaN", "family": "amorphous insulators on GaN and silicon carbide", "design": {"channel": "GaN", "host": "Zr", "guest": "La", "share": 0.2, "nitrogen": 0.1}, "what": "one cell of amorphous Zr₀.₈La₀.₂O₁.₆₃N₀.₁₈", "formula": "La7Zr28N7O56", "method": "Quenched from the melt with the learned potential PET-MAD, which also gave the vibrations, and relaxed with its cell in r²SCAN (our DFT code). The gap with vibrations is from one snapshot, so its difference from the gap at rest is noisy. A gap is at Γ. It passes over one filled level for every 20 anions, and up to as many empty ones that are spread over fewer than ten atoms. The optical permittivity is from r²SCAN in VASP.", "check_against_measurements": {"summary": "Barriers for holes were compared with 18 photoemission values from three groups, mostly of simple oxides on GaN. A change of insulator within one group's values was 0.63 eV off, against 1.03 eV for predicting no change, but among the metal oxides alone it was hardly better than predicting no change. Barriers for electrons failed the same check (1.6 eV off, no better than no change), and oxynitrides, the interface's own dipole and the other properties are unchecked.", "properties": {"barrier for holes": {"bar": "missed, with an error in a change of 0.63 eV, where 0.5 was allowed and predicting no change gives 1.03", "least_change_taken_as_resolved": "0.65 eV"}}, "failed": {"barrier for electrons": "an error in a change of 1.63 eV, against a bar of 0.50 and 1.60 for predicting no change"}}, "known_limit": "Against 12 measured cases on GaN and SiC, ten of this method's conduction edges were within about 0.8 eV, as often high as low. MgO's was about 3 eV too low, and that of an oxide of Al and Ti 1.5 eV too high. So a change in the barrier for electrons between insulators was no better than predicting none.", "caveats": ["By our own rule, a cell is partly crystallised if its cations' strongest Bragg peak is over half a perfect crystal's. Glassy ones have 0.15 to 0.4 of it, and some lie between.", "The hybrid's gaps of these glasses can miss those of real films by about 2 eV either way. Silica's is 9.9 eV against a measured 8.9 (Afanas'ev and Stesmans, 2000), and MgO's barriers on GaN are 2.3 eV for holes and 0.1 for electrons, against a measured 1.2 and 2.8 (Supardan and colleagues, 2019)."], "quench_ps": 13.8, "partly_crystallised": false, "density_g_cm3": 5.478, "optical_permittivity_zz": 4.78, "gap_ev": {"r2scan": 3.576, "hse06": 4.463, "dielectric_dependent_pbe0": 4.872, "dielectric_dependent_pbe0_with_vibrations": 4.864}, "cations": {"La": {"anions_around": 7.286, "median_bond_angstrom": 2.515}, "Zr": {"anions_around": 6.25, "median_bond_angstrom": 2.137}}, "largest_force_left_ev_angstrom": 0.036, "structure_from_learned_potential": {"lattice_angstrom": [[11.102, 0.0, 0.0], [0.0, 11.102, 0.0], [0.0, 0.0, 11.102]], "sites_fractional": [["La", 0.8683, 0.4199, 0.9921], ["O", 0.5134, 0.1691, 0.3178], ["N", 0.5343, 0.7871, 0.635], ["O", 0.5108, 0.4595, 0.9217], ["Zr", 0.1738, 0.9847, 0.1505], ["Zr", 0.1222, 0.3098, 0.2683], ["Zr", 0.6807, 0.3406, 0.5743], ["Zr", 0.7235, 0.886, 0.6011], ["O", 0.2245, 0.1949, 0.3942], ["O", 0.7054, 0.7295, 0.8378], ["O", 0.6801, 0.3407, 0.1796], ["Zr", 0.4008, 0.0869, 0.9394], ["O", 0.4383, 0.7103, 0.8875], ["O", 0.9932, 0.9589, 0.129], ["O", 0.0382, 0.1236, 0.9386], ["Zr", 0.3753, 0.4615, 0.0467], ["Zr", 0.9088, 0.9184, 0.3011], ["O", 0.7331, 0.5077, 0.8733], ["La", 0.4439, 0.7882, 0.2211], ["Zr", 0.1405, 0.6181, 0.118], ["O", 0.8668, 0.9263, 0.711], ["O", 0.5876, 0.8161, 0.0271], ["O", 0.5002, 0.2579, 0.6021], ["O", 0.3114, 0.9451, 0.0282], ["Zr", 0.6668, 0.0689, 0.3766], ["La", 0.3872, 0.3309, 0.4379], ["O", 0.1106, 0.0203, 0.5978], ["O", 0.8209, 0.4386, 0.6262], ["Zr", 0.4472, 0.3761, 0.7598], ["La", 0.1615, 0.5158, 0.7544], ["La", 0.0286, 0.7949, 0.6077], ["O", 0.8095, 0.9835, 0.9681], ["O", 0.8132, 0.2165, 0.9552], ["O", 0.2931, 0.9502, 0.2825], ["Zr", 0.7919, 0.5892, 0.7225], ["Zr", 0.2232, 0.0163, 0.4387], ["O", 0.1389, 0.7933, 0.0475], ["Zr", 0.684, 0.9441, 0.103], ["O", 0.5981, 0.013, 0.5317], ["N", 0.4025, 0.9532, 0.8009], ["Zr", 0.1078, 0.061, 0.7791], ["O", 0.5578, 0.0804, 0.0486], ["O", 0.5785, 0.4932, 0.6671], ["O", 0.3807, 0.2492, 0.0464], ["O", 0.7482, 0.7003, 0.5763], ["Zr", 0.349, 0.8108, 0.607], ["Zr", 0.1894, 0.6119, 0.4077], ["O", 0.9576, 0.1559, 0.7278], ["O", 0.2537, 0.6834, 0.2449], ["N", 0.1493, 0.1655, 0.1413], ["O", 0.206, 0.8198, 0.4837], ["O", 0.9512, 0.7569, 0.3653], ["Zr", 0.5326, 0.2344, 0.158], ["O", 0.3745, 0.6509, 0.4997], ["Zr", 0.8023, 0.1024, 0.8121], ["Zr", 0.5504, 0.8333, 0.8199], ["O", 0.0534, 0.3863, 0.8928], ["N", 0.7487, 0.2334, 0.4327], ["O", 0.9606, 0.6246, 0.0681], ["O", 0.5967, 0.9345, 0.2628], ["N", 0.485, 0.5974, 0.1192], ["O", 0.2274, 0.4417, 0.3692], ["O", 0.3198, 0.4223, 0.6445], ["O", 0.2391, 0.7332, 0.73], ["O", 0.4854, 0.1983, 0.8179], ["Zr", 0.608, 0.6149, 0.9741], ["O", 0.7933, 0.0718, 0.2163], ["Zr", 0.2688, 0.7935, 0.9066], ["La", 0.9405, 0.145, 0.5222], ["O", 0.579, 0.6725, 0.3478], ["Zr", 0.878, 0.6426, 0.2381], ["N", 0.8143, 0.9662, 0.455], ["Zr", 0.9287, 0.133, 0.0835], ["O", 0.2452, 0.607, 0.964], ["O", 0.9541, 0.6556, 0.7728], ["O", 0.4484, 0.3912, 0.2173], ["Zr", 0.8325, 0.3369, 0.3039], ["O", 0.0965, 0.6027, 0.5592], ["O", 0.1949, 0.4205, 0.1143], ["Zr", 0.5583, 0.6265, 0.5258], ["O", 0.716, 0.2032, 0.6908], ["O", 0.0476, 0.5637, 0.2752], ["O", 0.9912, 0.3054, 0.3971], ["N", 0.9498, 0.3033, 0.1609], ["O", 0.2964, 0.39, 0.8796], ["O", 0.6466, 0.9881, 0.7599], ["O", 0.3626, 0.9997, 0.5624], ["La", 0.9336, 0.8093, 0.9465], ["O", 0.8135, 0.8116, 0.1705], ["O", 0.1051, 0.8901, 0.8321], ["Zr", 0.1688, 0.2754, 0.9766], ["O", 0.7258, 0.5791, 0.1146], ["O", 0.0572, 0.0116, 0.3514], ["Zr", 0.5983, 0.5139, 0.2483], ["O", 0.7904, 0.5111, 0.3276], ["O", 0.5746, 0.4497, 0.435], ["Zr", 0.5009, 0.0796, 0.6717], ["O", 0.2453, 0.1555, 0.85]]}, "structure_after_r2scan": {"lattice_angstrom": [[11.289, -0.073, -0.324], [-0.073, 10.863, -0.116], [-0.324, -0.116, 11.185]], "sites_fractional": [["La", 0.8818, 0.4224, 0.9899], ["O", 0.5112, 0.1759, 0.3217], ["N", 0.5316, 0.7954, 0.6325], ["O", 0.5174, 0.4537, 0.9291], ["Zr", 0.1726, 0.979, 0.1278], ["Zr", 0.1152, 0.3155, 0.273], ["Zr", 0.6815, 0.3374, 0.5756], ["Zr", 0.7174, 0.8899, 0.6039], ["O", 0.2269, 0.1965, 0.3832], ["O", 0.7077, 0.7305, 0.8405], ["O", 0.676, 0.3402, 0.1909], ["Zr", 0.4011, 0.0827, 0.9365], ["O", 0.4471, 0.6994, 0.875], ["O", 0.997, 0.949, 0.1489], ["O", 0.0034, 0.0395, 0.931], ["Zr", 0.3828, 0.4745, 0.0445], ["Zr", 0.906, 0.9247, 0.3123], ["O", 0.737, 0.5042, 0.8755], ["La", 0.4404, 0.7948, 0.218], ["Zr", 0.1426, 0.6217, 0.1126], ["O", 0.8677, 0.9273, 0.7181], ["O", 0.5902, 0.816, 0.0212], ["O", 0.5068, 0.2582, 0.6041], ["O", 0.3257, 0.9376, 0.0314], ["Zr", 0.665, 0.071, 0.3803], ["La", 0.3894, 0.3346, 0.4341], ["O", 0.1096, 0.0191, 0.6017], ["O", 0.8207, 0.4399, 0.6287], ["Zr", 0.4501, 0.3785, 0.7586], ["La", 0.1611, 0.5038, 0.7391], ["La", 0.0196, 0.785, 0.601], ["O", 0.7934, 0.982, 0.9732], ["O", 0.8353, 0.2166, 0.9551], ["O", 0.264, 0.9506, 0.2783], ["Zr", 0.7842, 0.5892, 0.7258], ["Zr", 0.2075, 0.0182, 0.4385], ["O", 0.1423, 0.7988, 0.0338], ["Zr", 0.6844, 0.9469, 0.1054], ["O", 0.5936, 0.0173, 0.5281], ["N", 0.3962, 0.9415, 0.7979], ["Zr", 0.1012, 0.0458, 0.7819], ["O", 0.5569, 0.0865, 0.0478], ["O", 0.5813, 0.4978, 0.6688], ["O", 0.3749, 0.2479, 0.0461], ["O", 0.7406, 0.7028, 0.5793], ["Zr", 0.3456, 0.8094, 0.6093], ["Zr", 0.1853, 0.6197, 0.404], ["O", 0.9705, 0.165, 0.7392], ["O", 0.2536, 0.6869, 0.2434], ["N", 0.1293, 0.1671, 0.1209], ["O", 0.1998, 0.8172, 0.4835], ["O", 0.962, 0.76, 0.369], ["Zr", 0.5274, 0.2379, 0.163], ["O", 0.3711, 0.6496, 0.4979], ["Zr", 0.8163, 0.0967, 0.815], ["Zr", 0.5534, 0.8322, 0.8224], ["O", 0.0615, 0.3857, 0.896], ["N", 0.752, 0.2377, 0.435], ["O", 0.9619, 0.635, 0.0648], ["O", 0.59, 0.9438, 0.2572], ["N", 0.4961, 0.608, 0.1174], ["O", 0.2286, 0.445, 0.3688], ["O", 0.3211, 0.4144, 0.6401], ["O", 0.2525, 0.7098, 0.7245], ["O", 0.4689, 0.1958, 0.8115], ["Zr", 0.6167, 0.6141, 0.974], ["O", 0.7989, 0.0737, 0.221], ["Zr", 0.277, 0.788, 0.8966], ["La", 0.9376, 0.1568, 0.5349], ["O", 0.5716, 0.6787, 0.3523], ["Zr", 0.8827, 0.6464, 0.2324], ["N", 0.8074, 0.9641, 0.4618], ["Zr", 0.9315, 0.1258, 0.088], ["O", 0.2582, 0.6121, 0.9739], ["O", 0.9491, 0.6533, 0.7672], ["O", 0.4514, 0.402, 0.216], ["Zr", 0.8346, 0.3406, 0.3081], ["O", 0.0956, 0.5954, 0.5506], ["O", 0.2029, 0.4285, 0.1155], ["Zr", 0.553, 0.6297, 0.5263], ["O", 0.7354, 0.2008, 0.6884], ["O", 0.0519, 0.5624, 0.2662], ["O", 0.9957, 0.314, 0.4033], ["N", 0.9438, 0.3064, 0.1688], ["O", 0.3018, 0.3944, 0.8726], ["O", 0.6448, 0.9922, 0.7589], ["O", 0.3563, 0.0031, 0.5586], ["La", 0.9383, 0.8195, 0.9339], ["O", 0.8041, 0.8132, 0.1853], ["O", 0.115, 0.8637, 0.8095], ["Zr", 0.184, 0.2867, 0.983], ["O", 0.7319, 0.5759, 0.1161], ["O", 0.0356, 0.0394, 0.3769], ["Zr", 0.6047, 0.5207, 0.2524], ["O", 0.7972, 0.5205, 0.329], ["O", 0.5805, 0.4522, 0.4354], ["Zr", 0.4967, 0.0758, 0.6666], ["O", 0.2306, 0.1401, 0.8724]]}, "run_times": ["r²SCAN and HSE06 on the channel's crystal in our DFT code (4 atoms): 11 s on 16 vCPUs (Intel Xeon).", "melt, quench and vibrations of the glass with PET-MAD, 6 runs (98 atoms): 2,996 to 3,980 s each on 4 vCPUs (AMD EPYC).", "r²SCAN relaxation of the glass in our DFT code, 6 runs (98 atoms): 224 to 874 s each on 16 vCPUs (Intel Xeon).", "levels of the glass in our DFT code, once with HSE06 and twice with dielectric-dependent PBE0, 6 runs (98 atoms): 295 to 595 s each on 16 vCPUs (Intel Xeon).", "melt and quench of the insulator on the channel with PET-MAD, 10 runs (275 atoms): 1,145 to 1,849 s each on 16 vCPUs (AMD EPYC).", "r²SCAN relaxation of the stack in our DFT code, 10 runs (365 atoms): 373 to 1,210 s each on 16 vCPUs (Intel Xeon)."]}